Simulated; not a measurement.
{"formula": "C4H8Br2O2Zn", "space_group": "P2_1/c", "property": "band gap", "method": {"name": "HSE06, without phonons or spin–orbit coupling, but for the values that name the coupling", "program": "dft", "known_error": "In our tests on crystals other than halides to which it gave 4 to 6 eV, HSE06 missed 14 measured band gaps by 0.4 eV on average, nearly always too narrow, and 28 edges of absorption by as much, either way."}, "notes": ["Coordinates of k are in the reciprocal axes of the conventional cell."], "structure": {"cell": {"a": 7.065, "b": 11.779, "c": 11.086, "beta": 119.25}, "sites": [["Zn", "4e", 0.1151, 0.1836, 0.2694], ["H", "4e", 0.1324, 0.5561, 0.8442], ["H", "4e", 0.1464, 0.1326, 0.9787], ["H", "4e", 0.2242, 0.6167, 0.572], ["H", "4e", 0.2382, 0.5066, 0.0173], ["H", "4e", 0.2761, 0.5537, 0.444], ["H", "4e", 0.3545, 0.0805, 0.1415], ["H", "4e", 0.4047, 0.6925, 0.0191], ["H", "4e", 0.4896, 0.6397, 0.902], ["C", "4e", 0.1765, 0.5498, 0.4941], ["C", "4e", 0.1912, 0.0655, 0.0562], ["C", "4e", 0.2783, 0.5279, 0.9363], ["C", "4e", 0.4523, 0.6169, 0.9838], ["O", "4e", 0.045, 0.0705, 0.1129], ["O", "4e", 0.3521, 0.0742, 0.3986], ["Br", "4e", 0.1818, 0.6817, 0.1955], ["Br", "4e", 0.2878, 0.1545, 0.7544]], "relaxed_in": "r²SCAN+rVV10", "starting_structure": "a measured one from the Crystallography Open Database"}, "values": {"band_gap_eV": 5.92, "gap_type": "indirect, but nearly direct", "valence_top_at": "zone-boundary point k = (0.5, 0, 0)", "conduction_bottom_at": "Γ", "least_direct_gap_eV": 5.94, "least_direct_gap_at": "Γ", "band_gap_with_spin_orbit_eV": 5.84}, "ground_state": {"method": "r²SCAN+rVV10", "program": "dft", "energy_above_hull_meV_per_atom": 164, "band_gap_eV": 5.0, "magnetic_order": "none"}, "notes_on_the_results": {"notes": ["The gap with spin–orbit coupling is HSE06's, less the 0.08 eV that the coupling takes from the gap in r²SCAN on this structure."]}, "run_times": {"this_property": ["HSE06 single point with band energies (68 atoms, 8 k-points, bands at 5 k-points): 42 s on 32 vCPUs (AMD EPYC).", "r²SCAN single point, 2 runs (68 atoms): 12 s (12 k-points) and 25 s (48 k-points) on 16 vCPUs (AMD EPYC).", "r²SCAN single point with band energies, 2 runs (68 atoms, 12 k-points): 16 s (bands at 15 k-points) and 27 s (bands at 57 k-points) on 16 vCPUs (AMD EPYC).", "r²SCAN+SOC single point with band energies (68 atoms, 12 k-points, with a search for the band edges over many further k-points): 38 s on 16 vCPUs (AMD EPYC).", "Together these used 54 vCPU-minutes.", "Of these, the runs added for a study of the band edges with spin–orbit coupling (methods run: r²SCAN, r²SCAN+SOC) used 31 vCPU-minutes.", "A calculation may also rest on runs that weren't added for it."]}}